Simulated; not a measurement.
{"material": "amorphous Al₀.₈Nb₀.₂O₁.₇ on 4H-SiC", "family": "amorphous insulators on GaN and silicon carbide", "design": {"channel": "4H-SiC", "host": "Al", "guest": "Nb", "share": 0.2, "nitrogen": 0}, "what": "one cell of amorphous Al₀.₈Nb₀.₂O₁.₇", "formula": "Al35Nb9O75", "method": "Quenched from the melt with the learned potential PET-MAD, which also gave the vibrations, and relaxed with its cell in r²SCAN (our DFT code). The gap with vibrations is from one snapshot, so its difference from the gap at rest is noisy. A gap is at Γ. It passes over one filled level for every 20 anions, and up to as many empty ones that are spread over fewer than ten atoms. Our DFT code is version 0.2.0, and VASP is version 6.6.1, in our patched build r10. PET-MAD gives forces in two ways, as the gradient of its energy and by a quicker direct prediction, which needn't agree with it. This cell was quenched with the gradient, and the glasses in the method's own check against measurements with the direct forces. The optical permittivity is from r²SCAN in VASP.", "check_against_measurements": {"summary": "Barriers for holes were compared with 18 photoemission values from three groups, mostly of simple oxides on GaN. A change of insulator within one group's values was 0.63 eV off, against 1.03 eV for predicting no change, but among the metal oxides alone it was hardly better than predicting no change. Barriers for electrons failed the same check (1.6 eV off, no better than no change), and oxynitrides, the interface's own dipole and the other properties are unchecked.", "properties": {"barrier for holes": {"bar": "missed, with an error in a change of 0.63 eV, where 0.5 was allowed and predicting no change gives 1.03", "least_change_taken_as_resolved": "0.65 eV"}}, "failed": {"barrier for electrons": "an error in a change of 1.63 eV, against a bar of 0.50 and 1.60 for predicting no change"}}, "known_limit": "Against 12 measured cases on GaN and SiC, ten of this method's conduction edges were within about 0.8 eV, as often high as low. MgO's was about 3 eV too low, and that of an oxide of Al and Ti 1.5 eV too high. So a change in the barrier for electrons between insulators was no better than predicting none.", "caveats": ["By our own rule, a cell is partly crystallised if its cations' strongest Bragg peak is over half a perfect crystal's. Glassy ones have 0.15 to 0.4 of it, and some lie between.", "The hybrid's gaps of these glasses can miss those of real films by about 2 eV either way. Silica's is 9.9 eV against a measured 8.9 (Afanas'ev and Stesmans, 2000), and MgO's barriers on GaN are 2.3 eV for holes and 0.1 for electrons, against a measured 1.2 and 2.8 (Supardan and colleagues, 2019)."], "quench_ps": 14.1, "partly_crystallised": false, "density_g_cm3": 3.139, "optical_permittivity_zz": 2.905, "gap_ev": {"r2scan": 4.035, "hse06": 5.201, "dielectric_dependent_pbe0": 6.902, "dielectric_dependent_pbe0_with_vibrations": 6.656}, "cations": {"Al": {"anions_around": 4.314, "median_bond_angstrom": 1.788}, "Nb": {"anions_around": 5.0, "median_bond_angstrom": 1.914}}, "largest_force_left_ev_angstrom": 0.04, "structure_from_learned_potential": {"lattice_angstrom": [[11.683, 0.0, 0.0], [0.0, 11.683, 0.0], [0.0, 0.0, 11.683]], "sites_fractional": [["Al", 0.9156, 0.5909, 0.5312], ["O", 0.3529, 0.9211, 0.8918], ["Al", 0.3667, 0.6452, 0.139], ["O", 0.7864, 0.3604, 0.8125], ["O", 0.4145, 0.6747, 0.6169], ["O", 0.717, 0.1021, 0.6265], ["O", 0.4683, 0.6136, 0.242], ["Al", 0.5255, 0.7233, 0.3141], ["O", 0.22, 0.5206, 0.6884], ["Al", 0.4244, 0.9578, 0.2122], ["O", 0.5942, 0.292, 0.6933], ["O", 0.9795, 0.4471, 0.7258], ["O", 0.1096, 0.4481, 0.9227], ["O", 0.8891, 0.7505, 0.2442], ["Nb", 0.114, 0.8189, 0.5367], ["O", 0.8803, 0.54, 0.9251], ["O", 0.4396, 0.3446, 0.0224], ["O", 0.3078, 0.7763, 0.0703], ["O", 0.7208, 0.7197, 0.0105], ["O", 0.209, 0.2373, 0.0603], ["O", 0.7105, 0.1357, 0.3373], ["O", 0.9649, 0.0534, 0.6615], ["O", 0.804, 0.6531, 0.4462], ["O", 0.3413, 0.2961, 0.2524], ["O", 0.5342, 0.2789, 0.4552], ["Al", 0.1903, 0.1072, 0.1409], ["Nb", 0.2392, 0.2475, 0.3676], ["O", 0.7474, 0.2924, 0.0588], ["Al", 0.8531, 0.3634, 0.1386], ["Al", 0.0202, 0.5746, 0.9577], ["Nb", 0.1185, 0.0967, 0.6596], ["O", 0.3003, 0.2102, 0.4969], ["Al", 0.1356, 0.5528, 0.1983], ["O", 0.1504, 0.12, 0.2943], ["O", 0.5257, 0.7867, 0.8488], ["O", 0.2989, 0.0003, 0.1421], ["Al", 0.2562, 0.7761, 0.3041], ["Al", 0.9187, 0.612, 0.1961], ["O", 0.8204, 0.5175, 0.1338], ["O", 0.8525, 0.2597, 0.6184], ["O", 0.6579, 0.7656, 0.2473], ["Al", 0.1057, 0.501, 0.7786], ["Al", 0.9721, 0.3482, 0.6133], ["O", 0.9502, 0.3071, 0.0196], ["Al", 0.693, 0.6171, 0.5564], ["O", 0.912, 0.3335, 0.2668], ["O", 0.7515, 0.9721, 0.1776], ["O", 0.4666, 0.659, 0.014], ["Al", 0.8149, 0.0259, 0.319], ["O", 0.9282, 0.9576, 0.8921], ["Al", 0.0408, 0.0355, 0.3845], ["O", 0.957, 0.9995, 0.2542], ["O", 0.3614, 0.2167, 0.8258], ["O", 0.1413, 0.0743, 0.821], ["Al", 0.8579, 0.1134, 0.5705], ["Al", 0.1708, 0.7596, 0.8213], ["Al", 0.5282, 0.7716, 0.5784], ["Al", 0.5959, 0.3252, 0.054], ["Al", 0.7371, 0.5677, 0.9979], ["Al", 0.9967, 0.8562, 0.2607], ["O", 0.4013, 0.8296, 0.2947], ["O", 0.7019, 0.9144, 0.9456], ["Al", 0.0667, 0.9825, 0.9174], ["Al", 0.3116, 0.3579, 0.1162], ["Al", 0.7954, 0.9951, 0.854], ["O", 0.129, 0.011, 0.5145], ["O", 0.138, 0.8474, 0.9378], ["O", 0.3086, 0.6907, 0.832], ["O", 0.0234, 0.8726, 0.4085], ["O", 0.1065, 0.0163, 0.0588], ["O", 0.5931, 0.2631, 0.9081], ["O", 0.6286, 0.4883, 0.5419], ["O", 0.1308, 0.3585, 0.395], ["O", 0.1479, 0.8364, 0.6937], ["O", 0.6156, 0.4767, 0.026], ["O", 0.5775, 0.2875, 0.1983], ["O", 0.33, 0.5076, 0.0814], ["O", 0.585, 0.7122, 0.4523], ["O", 0.1422, 0.8404, 0.2173], ["Al", 0.3956, 0.7723, 0.9383], ["O", 0.952, 0.4461, 0.4973], ["Nb", 0.6726, 0.8649, 0.1025], ["Nb", 0.4799, 0.321, 0.8191], ["Nb", 0.3694, 0.0479, 0.7964], ["O", 0.8205, 0.5764, 0.6464], ["O", 0.6422, 0.7172, 0.665], ["Nb", 0.6736, 0.7646, 0.833], ["Nb", 0.5674, 0.1955, 0.3241], ["O", 0.2907, 0.0369, 0.6648], ["O", 0.5293, 0.9155, 0.5795], ["O", 0.0891, 0.2509, 0.6305], ["O", 0.7886, 0.1484, 0.8451], ["O", 0.2443, 0.6397, 0.2448], ["O", 0.0149, 0.5489, 0.2959], ["O", 0.0756, 0.6414, 0.8343], ["O", 0.4426, 0.4858, 0.8524], ["O", 0.5227, 0.0508, 0.7643], ["Al", 0.8275, 0.5062, 0.7812], ["Al", 0.6214, 0.9911, 0.6628], ["O", 0.1486, 0.413, 0.1512], ["O", 0.7268, 0.9085, 0.7431], ["Nb", 0.3682, 0.5648, 0.716], ["O", 0.4281, 0.4197, 0.6571], ["Al", 0.7369, 0.2365, 0.7202], ["O", 0.7044, 0.5976, 0.8401], ["Al", 0.4661, 0.5088, 0.0035], ["Al", 0.9966, 0.4098, 0.3573], ["Al", 0.7681, 0.7714, 0.3557], ["Al", 0.8233, 0.2709, 0.9303], ["O", 0.0299, 0.6851, 0.5488], ["O", 0.4697, 0.0718, 0.2949], ["O", 0.0381, 0.6222, 0.0963], ["O", 0.238, 0.776, 0.453], ["Al", 0.0973, 0.3388, 0.0293], ["O", 0.7822, 0.9073, 0.4038], ["O", 0.9133, 0.1015, 0.4338], ["Al", 0.2032, 0.8865, 0.077], ["Al", 0.5473, 0.3735, 0.5685], ["O", 0.522, 0.9094, 0.1078]]}, "structure_after_r2scan": {"lattice_angstrom": [[11.909, -0.008, -0.171], [-0.008, 11.34, 0.232], [-0.171, 0.232, 11.68]], "sites_fractional": [["Al", 0.9127, 0.5962, 0.5324], ["O", 0.3576, 0.9256, 0.8975], ["Al", 0.3666, 0.6353, 0.1435], ["O", 0.7904, 0.3612, 0.815], ["O", 0.4079, 0.6831, 0.6165], ["O", 0.7175, 0.1065, 0.6233], ["O", 0.4693, 0.5984, 0.2466], ["Al", 0.5274, 0.7122, 0.3132], ["O", 0.2215, 0.5179, 0.6944], ["Al", 0.4243, 0.9539, 0.2122], ["O", 0.5978, 0.2914, 0.7004], ["O", 0.9809, 0.4499, 0.7273], ["O", 0.1092, 0.4542, 0.9258], ["O", 0.8875, 0.7588, 0.2327], ["Nb", 0.1139, 0.825, 0.5321], ["O", 0.8839, 0.5504, 0.9221], ["O", 0.4515, 0.3369, 0.019], ["O", 0.3063, 0.7696, 0.07], ["O", 0.7161, 0.7196, 0.0087], ["O", 0.2143, 0.2401, 0.0593], ["O", 0.7058, 0.1364, 0.3454], ["O", 0.9559, 0.0427, 0.657], ["O", 0.8009, 0.6534, 0.442], ["O", 0.3455, 0.2874, 0.2506], ["O", 0.5305, 0.2767, 0.4606], ["Al", 0.1889, 0.1053, 0.1428], ["Nb", 0.2373, 0.2526, 0.3633], ["O", 0.7563, 0.2858, 0.0646], ["Al", 0.864, 0.357, 0.142], ["Al", 0.0222, 0.5844, 0.9541], ["Nb", 0.1068, 0.0889, 0.6649], ["O", 0.303, 0.2062, 0.4891], ["Al", 0.1308, 0.5537, 0.2009], ["O", 0.1475, 0.1223, 0.2914], ["O", 0.5189, 0.7807, 0.844], ["O", 0.2968, 0.9977, 0.1442], ["Al", 0.2566, 0.7687, 0.3058], ["Al", 0.9208, 0.6179, 0.188], ["O", 0.8278, 0.5151, 0.1296], ["O", 0.8534, 0.2628, 0.62], ["O", 0.6559, 0.7601, 0.2458], ["Al", 0.1057, 0.5059, 0.7791], ["Al", 0.9724, 0.3504, 0.6172], ["O", 0.9541, 0.3017, 0.0231], ["Al", 0.6916, 0.6203, 0.5535], ["O", 0.9168, 0.33, 0.2755], ["O", 0.7431, 0.9778, 0.174], ["O", 0.4682, 0.6591, 0.0223], ["Al", 0.8126, 0.0325, 0.3157], ["O", 0.9185, 0.9376, 0.9084], ["Al", 0.0347, 0.0427, 0.3807], ["O", 0.9503, 0.0112, 0.2479], ["O", 0.3729, 0.2184, 0.8285], ["O", 0.1147, 0.0781, 0.826], ["Al", 0.8541, 0.1161, 0.5655], ["Al", 0.1725, 0.7679, 0.8182], ["Al", 0.5248, 0.7728, 0.573], ["Al", 0.6075, 0.3186, 0.0576], ["Al", 0.742, 0.5657, 0.9967], ["Al", 0.9981, 0.865, 0.2496], ["O", 0.4011, 0.8192, 0.2943], ["O", 0.688, 0.921, 0.9418], ["Al", 0.0539, 0.9784, 0.9245], ["Al", 0.3286, 0.3432, 0.1088], ["Al", 0.7937, 0.9885, 0.8559], ["O", 0.1222, 0.0137, 0.5127], ["O", 0.1396, 0.8488, 0.9373], ["O", 0.3065, 0.6944, 0.832], ["O", 0.0249, 0.8757, 0.398], ["O", 0.1029, 0.0143, 0.0624], ["O", 0.6038, 0.2551, 0.9147], ["O", 0.6379, 0.4826, 0.5456], ["O", 0.1353, 0.3672, 0.3996], ["O", 0.145, 0.8513, 0.6906], ["O", 0.6211, 0.4747, 0.0269], ["O", 0.5797, 0.289, 0.2015], ["O", 0.3348, 0.4969, 0.079], ["O", 0.5795, 0.7049, 0.4547], ["O", 0.141, 0.834, 0.215], ["Al", 0.395, 0.7713, 0.9402], ["O", 0.953, 0.4508, 0.498], ["Nb", 0.6659, 0.8679, 0.0993], ["Nb", 0.4919, 0.3232, 0.8252], ["Nb", 0.3798, 0.0503, 0.7938], ["O", 0.8208, 0.5853, 0.6469], ["O", 0.6364, 0.7152, 0.6639], ["Nb", 0.6653, 0.7618, 0.8315], ["Nb", 0.564, 0.1951, 0.3304], ["O", 0.2795, 0.0458, 0.6766], ["O", 0.5321, 0.9212, 0.5671], ["O", 0.0844, 0.2479, 0.6283], ["O", 0.7951, 0.1447, 0.8462], ["O", 0.2476, 0.6291, 0.247], ["O", 0.0139, 0.5576, 0.2956], ["O", 0.0756, 0.6501, 0.8274], ["O", 0.4489, 0.4907, 0.8549], ["O", 0.5262, 0.0473, 0.7541], ["Al", 0.8295, 0.5109, 0.782], ["Al", 0.6232, 0.9923, 0.6548], ["O", 0.1326, 0.4116, 0.1589], ["O", 0.7264, 0.9056, 0.742], ["Nb", 0.3671, 0.5675, 0.7182], ["O", 0.4338, 0.4252, 0.6591], ["Al", 0.7417, 0.2383, 0.7201], ["O", 0.7033, 0.5929, 0.8403], ["Al", 0.473, 0.507, 0.0076], ["Al", 0.9995, 0.4137, 0.3617], ["Al", 0.7742, 0.7726, 0.3437], ["Al", 0.8269, 0.2658, 0.9349], ["O", 0.0268, 0.6903, 0.5514], ["O", 0.4744, 0.0657, 0.2952], ["O", 0.0384, 0.6312, 0.0928], ["O", 0.2335, 0.775, 0.4522], ["Al", 0.0982, 0.3416, 0.034], ["O", 0.7843, 0.9068, 0.3992], ["O", 0.9103, 0.1065, 0.4306], ["Al", 0.2039, 0.8821, 0.0768], ["Al", 0.5473, 0.3733, 0.5716], ["O", 0.5173, 0.9101, 0.107]]}, "run_times": ["r²SCAN and HSE06 on the channel's crystal in our DFT code (8 atoms): 8 s on 16 vCPUs (Intel Xeon).", "melt and quench of the insulator on the channel with PET-MAD, 10 runs (288 atoms): 848 to 2,480 s each on 16 vCPUs (AMD EPYC, Intel Xeon).", "r²SCAN relaxation of the stack in our DFT code, 10 runs (384 atoms): 169 to 578 s each on 16 vCPUs (Intel Xeon).", "melt, quench and vibrations of the glass with PET-MAD, on its energy's gradient, 6 runs (119 atoms): 3,544 to 3,651 s each on 4 vCPUs (AMD EPYC).", "r²SCAN relaxation of the glass in our DFT code, 6 runs (119 atoms): 102 to 471 s each on 16 vCPUs (AMD EPYC, Intel Xeon).", "levels of the glass in our DFT code, once with HSE06 and twice with dielectric-dependent PBE0, 6 runs (119 atoms): 171 to 263 s each on 16 vCPUs (AMD EPYC)."]}